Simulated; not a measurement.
{"formula": "NaPrO2", "space_group": "I4_1/amd", "property": "point defect", "of": {"defect": "Mg on Na's site"}, "method": {"name": "HSE06 supercell at one k-point, with the atoms held where r²SCAN left them after a search in PBEsol, and corrected for its size", "program": "VASP 6.6.1, with our DFT code for the band gap and the permittivities, and pydefect 0.10.1 for the correction"}, "notes": ["Charges from +1 to −1 were calculated, in a supercell of 64 atoms whose images lie 9.6 Å apart. There, at one mean-value k-point, away from Γ, VASP relaxed ten defect structures with PBEsol, and then, with r²SCAN, the best at each charge that the defect held. A relaxation stops, often at its first step in the second functional, once it is predicted to gain under 4 meV more in the first or 8 meV in the second, and that gain is counted. One that runs out of steps may have up to 50 meV left. The size correction (after Kumagai and Oba) uses a static permittivity of 14 to 27 by axis.", "Only the nearest neighbours are listed, so longer bonds may be left out.", "The remaining notes are on the crystal's structure and ground state.", "Pr is calculated as trivalent, with its 4f electrons held in the core, so their moment and levels are left out. Its PAW file is pslibrary's, regenerated with an added f projector that was set by agreement with VASP.", "Pr's filled 4f level can really lie above the anions' bands, and narrow the gap greatly.", "The gap in r²SCAN is usually too narrow, unless a real 4f level lies inside it."], "caution": "Some of these results are doubtful; see the notes after them.", "structure": {"origin_choice": 2, "cell": {"a": 4.784, "c": 11.135}, "sites": [["Na", "4a", 0, 0.75, 0.125], ["Pr", "4b", 0, 0.25, 0.375], ["O", "8e", 0, 0.25, 0.156]], "relaxed_in": "r²SCAN", "starting_structure": "a calculated one from the Materials Project"}, "values": {"host_band_gap_eV": 4.74, "stable_charges": [1, 0], "further_charges_may_be_stable": true, "transition_levels": [{"charges": "+1/0", "above_valence_band_eV": null, "below_conduction_band_eV": null}]}, "ground_state": {"method": "r²SCAN", "program": "our DFT code", "energy_above_hull_meV_per_atom": 0, "magnetic_order_without_4f_moments": "none"}, "notes_on_the_results": {"notes": ["VASP then ran HSE06 on three of the defect's structures and on the perfect cell, with the atoms held. Those are the states that were stable in r²SCAN or might become so, and the hybrid hasn't tested any other charge. The valence-band top is the perfect cell's highest level, moved by r²SCAN's step from its k-point to the true top, and the gap of 4.7 eV is HSE06's by our DFT code. The 4f electrons of Pr are held in the core, so any band edge, level or trapping that they would bring is left out.", "As the Fermi level rises through the gap, the defect's charge goes from +1 to 0. (+1/0) isn't settled: at a charge of 0, the search for a trapped electron found only one that has at most a quarter of its orbital on any one atom, and whose depth this method can't give. It isn't known whether the defect can turn negative.", "Counting from the valence-band top, the study from r²SCAN's energies, in the same gap, has (+1/0) not settled.", "At a charge of +1, it has 4 O at 2.10 Å, where Na had 4 O at 2.42 Å.", "In HSE06 some of the charge is in a band at a charge of 0, so that state is left out.", "These further numbers aren't settled. A state at a charge of 0 isn't counted, since some of the charge is in a band. If it is counted, then by HSE06's own states, at +1, 0 and −1, (+1/0) lies 0.18 eV inside the conduction band. The energy of an electron in a wide orbital depends on the cell. At its one k-point, the perfect crystal's lowest empty level lies 0.66 eV above the conduction-band bottom, and the electron gains up to 0.13 eV by exchange with itself.", "HSE06 often makes so wide a gap too narrow, by a few tenths of an eV or, in the widest, by over 2 eV, so levels may lie further from one edge or both than is given, and one just inside the true gap may be missed.", "The remaining notes are on the crystal's structure and ground state.", "Learned potentials relaxed some other structures of this formula and put them higher, and DFT didn't calculate them, so one may still be lower."], "on_the_method": {"known_error": "Twenty donors' levels were 0.13 eV from measured ones on average, but the eight deeper than 0.1 eV were 0.3 off and the worst 1.2."}}, "run_times": {"this_property": ["Our DFT code, r²SCAN single point (8 atoms, 75 k-points): 6 s on 4 vCPUs (Intel Xeon).", "Our DFT code, HSE06 single point with band energies (8 atoms, 75 k-points, bands at 2 k-points): 24 s on 16 vCPUs (AMD EPYC).", "Our DFT code, r²SCAN single point with band energies (8 atoms, 147 k-points, bands at 4 k-points): 8 s on 4 vCPUs (Intel Xeon).", "Our DFT code, r²SCAN DFPT Γ-point phonons, permittivity and Born charges with their ground state (8 atoms, 75 k-points, 144-point k-mesh for the field's response in a reduced basis, 384-point k-mesh for the sum of the electric susceptibility): 3.3 min on 4 vCPUs (AMD EPYC).", "pydefect, finite-size charge corrections, 15 runs: 2 to 4 s each on 4 vCPUs, summing to 37 s.", "Its runs, timed or not, include those on the perfect crystal, and the semilocal search for the defect's structures."]}}